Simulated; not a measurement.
{"formula": "KTl2F7", "space_group": "Cmmm", "property": "refractive index and optical absorption", "method": {"name": "r²SCAN by independent particles, moved to HSE06's gap, without excitons, local fields, phonons or spin–orbit coupling", "program": "dft", "known_error": "In our tests on 54 crystals with direct gaps over 1.2 eV, it missed the refractive index measured below the gap by 3% on average, while Abbe numbers were about a quarter too high, and absorption near the edge was often only half the measured."}, "notes": ["If p, d or f levels of Tl form a band edge, spin–orbit coupling mixes them, which can brighten a weak or forbidden transition, though not one that parity forbids, and can shrink the spread between polarisations.", "The onsets share the error of HSE06's gap. In our tests on 150 semiconductors to which it gave 1 to 4 eV, HSE06 missed the measured gap by 0.3 eV on average, and was up to about 1 eV too narrow in ionic ones.", "The remaining notes are on the crystal's structure and ground state.", "The gap of a halide in r²SCAN is typically 25 to 35% too narrow, by our tests."], "structure": {"cell": {"a": 6.886, "b": 11.103, "c": 4.312}, "sites": [["K", "2a", 0, 0, 0], ["Tl", "4j", 0, 0.3044, 0.5], ["F", "2c", 0.5, 0, 0.5], ["F", "4i", 0, 0.2791, 0], ["F", "8q", 0.1893, 0.1393, 0.5]], "relaxed_in": "r²SCAN", "starting_structure": "a calculated one from the Alexandria database"}, "values": {"refractive_index_at_long_wavelengths": 1.58, "electronic_permittivity": 2.48, "refractive_index_at_589_nm": 1.6, "refractive_index_at_589_nm_by_polarisation": {"along a": 1.61, "along b": 1.61, "along c": 1.58}, "birefringence_at_long_wavelengths": 0.027, "birefringence_at_589_nm": 0.033, "abbe_number": 33, "onset_of_direct_absorption_at_1_per_μm_eV": 4.54, "onset_above_band_gap_eV": 0.59, "onset_of_direct_absorption_at_10_per_μm_eV": 5.25, "direct_absorption_at_589_nm_per_μm": 0, "efficiency_of_an_ideal_solar_cell_0.5_μm_thick_by_direct_absorption_percent": 0.0}, "ground_state": {"method": "r²SCAN", "program": "dft", "energy_above_hull_meV_per_atom": 26, "magnetic_order": "none"}, "notes_on_the_results": {"notes": ["Every transition is moved up by 1.33 eV, which makes the least direct gap 4.09 eV, as in HSE06. The band gap in HSE06 is 3.95 eV, and without phonons nothing is absorbed between the two.", "The transition across r²SCAN's least direct gap, at Γ, is weak: its Kane energy 2|p|²/m is 0.36 eV, as a mean over polarisations (1.1 along a, 0.00 along b and 0.00 along c). The first transition at that point whose mean Kane energy is 1 eV or more lies 0.69 eV higher.", "Direct absorption that is under 1 per μm, but can still matter in a thick piece, begins at the least direct gap of 4.09 eV.", "Some polarisation reaches 1 per μm at 4.12 eV, and at 5.22 eV all of them do, a spread of 1.10 eV. By axis, it is first reached at 4.12 eV along a, 4.63 eV along b and 5.22 eV along c.", "Up to 11 eV, the mean ε₂, smoothed by 0.1 eV, has a peak of 1.8 at 6.7 eV.", "The remaining notes are on the crystal's structure and ground state.", "The crystal lies 26 meV per atom above another structure of this formula, one built by analogy with a form of KTb₂F₇, in space group C2/m."]}, "run_times": {"this_property": ["HSE06 single point with band energies (10 atoms, 60 k-points, bands at 4 k-points): 13 s on 16 vCPUs (Intel Xeon).", "r²SCAN single point with independent-particle optics (10 atoms, 120 k-points, 60-point k-mesh for the optics, 77 bands, k·p interpolation between the k-points): 39 s on 4 vCPUs (Intel Xeon).", "r²SCAN single point with independent-particle optics (10 atoms, 120 k-points, 1 k-point for the optics, 18 empty bands): 13 s on 4 vCPUs (Intel Xeon).", "Together these used 6.9 vCPU-minutes."]}}